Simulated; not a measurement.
{"formula": "Sc2MnIr5B2", "space_group": "P4/mbm", "property": "plasma frequency and Fermi velocity", "method": {"name": "r²SCAN", "program": "The DFT code and BoltzTraP2 26.3.1", "known_error": "In our tests on 28 metals, its plasma frequencies missed the measured ones by 13% in the median and were mostly too high, most of all in the magnets Fe and FeSn, at 1.7 and 2.6 times the measured."}, "notes": ["BoltzTraP2 interpolated the bands from 765 irreducible k-points. The sums over the Fermi surface are at 300 K, without spin–orbit coupling. The plasma frequency is Drude's, unscreened. All electrons are taken to have one mean free path λ, which isn't calculated. Correlations that make electrons heavier are left out.", "These are the figures of the magnetic order that is given, and can change much with that order.", "The remaining notes are on the crystal's structure and ground state.", "r²SCAN can give a metal moments that are too large, or that the real one lacks, and can choose the wrong order."], "values": {"plasma_frequency_eV": 2.06, "rms_fermi_velocity_1e5_m_per_s": 2.78, "resistivity_times_mean_free_path_1e-16_ohm_m2": 35.1, "lowest_plasma_frequency_eV": 1.63, "highest_plasma_frequency_eV": 2.73, "resistivity_times_mean_free_path_along_best_axis_1e-16_ohm_m2": 19.2, "resistivity_times_mean_free_path_along_worst_axis_1e-16_ohm_m2": 60.0}, "structure": {"cell": {"a": 9.395, "c": 3.038}, "sites": [["Sc", "4g", 0.1765, 0.6765, 0], ["Mn", "2a", 0, 0, 0], ["Ir", "2c", 0, 0.5, 0.5], ["Ir", "8j", 0.0702, 0.2179, 0.5], ["B", "4g", 0.3754, 0.8754, 0]], "relaxed_in": "r²SCAN", "starting_structure": "a calculated one from the Materials Project"}, "ground_state": {"method": "r²SCAN", "program": "dft", "energy_above_hull_meV_per_atom": 0, "magnetic_order": "antiferromagnetic"}, "notes_on_the_results": {"notes": ["The plasma frequency is 1.63 eV in the ab plane and 2.73 along c, with a root mean square of 2.06. On their own k-mesh, these sums have 0.28 states per eV and atom at the Fermi level.", "The resistivity times λ is 60.0 × 10⁻¹⁶ Ω m² in the ab plane and 19.2 along c, with a harmonic mean of 35.1."]}, "run_times": {"this_property": ["r²SCAN single point with band energies, 8 runs (20 atoms, 324 k-points, spin-polarised): from 34 s (bands at 50 k-points) to 2.3 min (bands at 383 k-points) on 16 vCPUs, summing to 11 min.", "BoltzTraP2, band interpolation and Boltzmann transport, 4 runs (20 atoms, 16 bands): from 2 s (112 irreducible k-points) to 5 s (765 irreducible k-points) on 4 vCPUs (AMD EPYC), summing to 13 s.", "Together these used 3.0 vCPU-hours."]}}